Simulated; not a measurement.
{"formula": "Zr4CoZn3", "space_group": "P4/mmm", "property": "orbital make-up of the electronic states", "method": {"name": "r²SCAN, with Löwdin's projections of the states", "program": "our DFT code", "known_error": "In our tests on 61 crystals, our DFT code and VASP agreed within 0.05 eV on a centre and 1 point on a share nine times in ten, but another choice of orbitals often changes a share by 10 to 60% of itself, and typically moves a centre by 0.1 eV, or by 0.3 for an early metal's d and 0.7 for a metal's p."}, "notes": ["Our DFT code projects the states on free atoms' orbitals, made orthogonal by Löwdin's method, and our own script averages over energy, so counts and shares are approximate.", "A shell's centre is the mean energy of the middle 80% of its filled states, over all its element's atoms, and its marks are the means around their 10% and 90% points. Its count includes its share of the bonds, so a formally empty shell has one too.", "In our tests against measurement (in arXiv:1505.05245 and arXiv:2007.11150), r²SCAN put the d states of Zn and Cd 1.6 to 3.2 eV too high.", "Energies are from the Fermi level, and states are counted down to −12 eV, or −17 for Zr 4d and Zn 3d. A shell may have gaps between its marks, so its centre is a mean and needn't be a level. Weight in a distant band can pull a mark far out, and the centre too.", "Densities of states are of both spins, and are converged to about 5%, except beside narrow peaks and in dips. Those at the Fermi level are averaged over about 0.1 eV, so beside a steep edge they take in its tail.", "The rest of the states lies in shells that aren't named, such as most elements' outer s, or in no orbital, as between the atoms. Most metals' empty p shells aren't projected on, so their neighbours' counts and shares take in part of that weight.", "The remaining notes are on the crystal's structure and ground state.", "r²SCAN puts the magnetic metals Cr, Fe and Co too low in energy beside many of their compounds, so one that has been made can seem unstable, most of all where that element is among its competing phases.", "r²SCAN can give a metal moments that are too large, or that the real one lacks, and can choose the wrong order."], "structure": {"cell": {"a": 3.28, "c": 13.328}, "sites": [["Zr", "2g", 0, 0, 0.1182], ["Zr", "2g", 0, 0, 0.3727], ["Co", "1c", 0.5, 0.5, 0], ["Zn", "1d", 0.5, 0.5, 0.5], ["Zn", "2h", 0.5, 0.5, 0.2453]], "relaxed_in": "r²SCAN", "starting_structure": "a calculated one from the Alexandria database"}, "values": {"filled_shells": {"Zr 4d": {"electrons_per_atom": 3.5, "centre_eV": -1.74, "lower_mark_eV": -4.6, "upper_mark_eV": -0.3}, "Co 3d": {"electrons_per_atom": 7.7, "centre_eV": -2.35, "lower_mark_eV": -3.6, "upper_mark_eV": -1.2}, "Zn 3d": {"electrons_per_atom": 9.9, "centre_eV": -7.22, "lower_mark_eV": -7.4, "upper_mark_eV": -7.0}}, "states_at_the_fermi_level_per_eV_per_atom": 0.5, "mean_states_per_eV_per_atom_in_ranges_from_the_fermi_level": {"−1.5 to 0 eV": 0.84, "−0.3 to 0 eV": 0.76, "0 to 0.3 eV": 0.4, "0 to 1.5 eV": 0.66}, "shares_at_the_fermi_level_percent": {"Zr 4d": 73, "Co 3d": 6, "Zn 3d": 1, "the rest": 20}, "states_at_the_fermi_level_per_eV_per_atom_of_its_element": {"Zr 4d": 0.73, "Co 3d": 0.23, "Zn 3d": 0.009}}, "ground_state": {"method": "r²SCAN", "program": "our DFT code", "energy_above_hull_meV_per_atom": 12, "magnetic_order": "antiferromagnetic"}, "notes_on_the_results": {"notes": ["Within 1.5 eV of the Fermi level the density of states, per eV and atom and averaged over about 0.1 eV, is highest (1.13) at +1.45 eV. Within 1.5 eV of the Fermi level it is lowest (0.31) at +0.35 eV."]}, "run_times": {"this_property": ["Our DFT code, r²SCAN single point with density of states (16 atoms, 363 k-points, 1,200-point k-mesh for the density of states, spin-polarised): 61 s on 16 vCPUs (AMD EPYC)."]}}